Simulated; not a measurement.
{"formula": "Ba3RhO6", "space_group": "C2/m", "property": "electric field gradients and quadrupole couplings", "method": {"name": "r²SCAN", "program": "dft", "known_error": "In our tests on 74 crystals, none a known magnet or with a U, 83 quadrupole couplings lay typically 10% from the measured ones, but small ones can be far off, and in four salts with nearly degenerate d orbitals Fe's Mössbauer splittings were mostly 1.6 to 3 times too large."}, "notes": ["The gradients are for atoms at rest. Vzz is the tensor's principal value of largest size. A coupling is the size of eQVzz/h, for the isotope's tabulated quadrupole moment Q (Stone, IAEA, INDC(NDS)-0833, 2021). A site's number counts its element's sites in the structure's order.", "The gradients are those of the magnetic state, whose order, uneven filling of the orbitals or slight distortion can give a site a gradient or an asymmetry that the structure's symmetry forbids. Where it makes a site's atoms differ, the largest is given. An NQR line leaves out the hyperfine field of that order, which would split it.", "The remaining notes are on the crystal's structure and ground state.", "r²SCAN can choose the wrong magnetic order, or give one to a crystal that really has none."], "caution": "The crystal's structure or ground state is in some doubt; see the notes after the results.", "values": {"sites": {"Ba1": {"Vzz_1e21_V_per_m2": -11.0, "asymmetry": 0.08, "isotope": "137Ba", "quadrupole_coupling_size_MHz": 62.5, "highest_NQR_line_MHz": 31.3}, "Ba2": {"Vzz_1e21_V_per_m2": 6.48, "asymmetry": 0.55, "isotope": "137Ba", "quadrupole_coupling_size_MHz": 37.0, "highest_NQR_line_MHz": 19.4}, "Rh": {"Vzz_1e21_V_per_m2": -1.35, "asymmetry": 0.4}, "O1": {"Vzz_1e21_V_per_m2": 6.64, "asymmetry": 0.11, "Vzz_axis": "towards a neighbouring Rh", "isotope": "17O", "quadrupole_coupling_size_MHz": 4.11, "highest_NQR_line_MHz": 1.23}, "O2": {"Vzz_1e21_V_per_m2": 7.09, "asymmetry": 0.27, "Vzz_axis": "towards a neighbouring Rh", "isotope": "17O", "quadrupole_coupling_size_MHz": 4.39, "highest_NQR_line_MHz": 1.3}}}, "structure": {"cell": {"a": 10.429, "b": 6.042, "c": 6.323, "beta": 123.17}, "sites": [["Ba", "2a", 0, 0, 0], ["Ba", "4i", 0.2403, 0, 0.725], ["Rh", "2d", 0, 0.5, 0.5], ["O", "4i", 0.2931, 0, 0.2062], ["O", "8j", 0.0545, 0.2745, 0.3455]], "relaxed_in": "r²SCAN", "starting_structure": "a calculated one from the Alexandria database"}, "ground_state": {"method": "r²SCAN", "program": "dft", "energy_above_hull_meV_per_atom": 43, "magnetic_order": "antiferromagnetic"}, "notes_on_the_results": {"notes": ["By Löwdin's projections, O1's p orbital along the axis of Vzz holds 1.52 electrons, and the two across it 1.68 each on average; O2's p orbital along the axis of Vzz holds 1.51 electrons, and the two across it 1.68 each on average. These counts move charge from anions to cations, so they compare only between sites with like neighbours, and to about 0.03 electron. In our tests an imbalance of under 0.2 electron followed the gradient poorly.", "The remaining notes are on the crystal's structure and ground state.", "Without a U, the gap in r²SCAN of a compound with moments on an open d shell can be several times too narrow.", "The ground state leaves out spin–orbit coupling, which is strong on Rh, and can change or remove the moments, and with them the order and any gap."]}, "run_times": {"this_property": ["r²SCAN single point with electric field gradients (20 atoms, 108 k-points, spin-polarised): 38 s on 16 vCPUs (AMD EPYC).", "r²SCAN single point (20 atoms, 108 k-points, spin-polarised): 47 s on 16 vCPUs (AMD EPYC).", "Together these used 23 vCPU-minutes."]}}